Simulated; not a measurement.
{"formula": "Ca2Cu9Zn3", "space_group": "C222", "property": "relaxed structure and formation energy", "method": {"name": "r²SCAN", "program": "dft", "known_error": "On alloys and other crystals with few anions or none in our tests, it missed measured formation enthalpies by 0.05 eV per atom and volumes by 1.5% on average. Its competing phases and elements may have used any of our builds. Put on one zero, their energies agreed within 0.13 meV per atom in nine of ten, but about one magnetic run in fifty ended in another state."}, "notes": ["A learned potential took the relaxation's first steps, and DFT finished it. No distortion of lower symmetry was looked for, except any that an order of spins or orbitals brings, so the crystal may be unstable against one.", "The hull is built from a list of measured and predicted phases of these elements, in the same method. Most of those were relaxed by a learned potential and then loosely by DFT, which in a few left the potential's cell as it was.", "In our tests the cohesive energies of 22 transition metals missed by 0.4 eV per atom on average, and a compound carries its elements' errors in proportion.", "The states at the Fermi level are averaged over about 0.1 eV.", "A label such as Cu1 counts that element's sites, in the structure's order.", "The formation energy is relative to fcc Ca, fcc Cu and hcp Zn.", "Our list of phases has no other structure of this formula, so none was compared."], "structure": {"cell": {"a": 4.934, "b": 9.037, "c": 9.05}, "sites": [["Ca", "4k", 0.25, 0.25, 0.2487], ["Cu", "2a", 0, 0, 0], ["Cu", "4k", 0.25, 0.25, 0.5597], ["Cu", "4k", 0.25, 0.25, 0.9415], ["Cu", "8l", 0.2475, 0.0595, 0.752], ["Zn", "2b", 0, 0.5, 0], ["Zn", "2c", 0.5, 0, 0.5], ["Zn", "2d", 0, 0, 0.5]], "relaxed_in": "r²SCAN", "before_relaxation": {"source": "a guess, made by putting other elements into another crystal's structure, and relaxing or resizing it with learned potentials", "space_group": "C222", "cell": {"a": 4.914, "b": 9.067, "c": 9.056}, "sites": [["Ca", "4k", 0.25, 0.25, 0.2506], ["Cu", "2a", 0, 0, 0], ["Cu", "4k", 0.25, 0.25, 0.5608], ["Cu", "4k", 0.25, 0.25, 0.9419], ["Cu", "8l", 0.2472, 0.0595, 0.7529], ["Zn", "2b", 0, 0.5, 0], ["Zn", "2c", 0.5, 0, 0.5], ["Zn", "2d", 0, 0, 0.5]]}}, "values": {"formation_energy_eV_per_atom": -0.105, "energy_above_hull_meV_per_atom": 51, "cohesive_energy_eV_per_atom": 3.22, "band_gap_eV": 0.0, "states_at_fermi_level_per_eV_per_atom": 0.36, "unenhanced_sommerfeld_coefficient_mJ_per_K2_per_mol_of_atoms": 0.84, "density_g_per_cm3": 6.98, "volume_Å3_per_atom": 14.41, "magnetic_order": "none", "dimensions_of_bonding": 3, "is_polar": false, "nearest_neighbours_Å": {"Cu–Cu": 2.43, "Cu–Zn": 2.47, "Zn–Zn": 2.47, "Ca–Cu": 2.78}, "neighbours": {"Ca": "12 Cu at 2.78 to 3.02 Å", "Cu1": "2 Zn at 2.47 Å and 8 Cu (4 at 2.61 and 4 at 2.63 Å)", "Cu2": "4 Cu (2 at 2.45 and 2 at 2.69 Å), 4 Zn at 2.63 Å and 3 Ca (1 at 2.81 and 2 at 3.02 Å)", "Cu3": "6 Cu (2 at 2.43, 2 at 2.63 and 2 at 2.68 Å), 2 Zn at 2.63 Å and 3 Ca (1 at 2.78 and 2 at 3.01 Å)", "Cu4": "5 Cu at 2.43 to 2.71 Å, 3 Zn (1 at 2.62, 1 at 2.64 and 1 at 2.65 Å) and 3 Ca (1 at 2.80, 1 at 3.00 and 1 at 3.02 Å)", "Zn1": "10 Cu (2 at 2.47, 4 at 2.62 and 4 at 2.63 Å)", "Zn2 and Zn3": "2 Zn at 2.47 Å and 8 Cu at 2.63 to 2.65 Å"}, "shortest_distances_of_other_pairs_Å": {"Ca–Zn": 3.42}, "lowest_mixture_of_other_formulas": [{"formula": "Ca2Cu7Zn3", "space_group": "P2/m", "share_of_atoms": 0.714, "formation_energy_eV_per_atom": -0.181, "structure_is_by_analogy": true}, {"formula": "CaCu5", "space_group": "P6/mmm", "share_of_atoms": 0.143, "formation_energy_eV_per_atom": -0.115, "structure_is_from": "the Materials Project"}, {"formula": "Cu3Zn", "space_group": "Pm-3m", "share_of_atoms": 0.143, "formation_energy_eV_per_atom": -0.076, "structure_is_by_analogy": true}], "energy_above_that_mixture_meV_per_atom": 51}, "notes_on_the_results": {"notes": ["The relaxed crystal is itself among the listed phases, one built by analogy with a form of Ca₂Au₉Zn₃.", "No lower state came from starting with parallel spins."]}, "run_times": {"relaxation_and_ground_state": ["The learned potential PET-MAD, first guess at the structure, which DFT may not use (14 atoms): 13 s on 4 vCPUs (AMD EPYC).", "r²SCAN single point, 2 runs (14 atoms): 24 s (180 k-points, light settings) and 27 s (48 k-points, spin-polarised) on 4 vCPUs.", "r²SCAN single point, 3 runs (14 atoms): from 14 s (180 k-points, spin-polarised, light settings) to 22 s (500 k-points) on 16 vCPUs (AMD EPYC), summing to 51 s.", "r²SCAN relaxation, 2 runs (14 atoms): 16 s (180 k-points, 5 steps) and 33 s (500 k-points, 4 steps) on 16 vCPUs.", "r²SCAN single point with band energies (14 atoms, 256 k-points, bands at 193 k-points): 37 s on 16 vCPUs (AMD EPYC).", "Together these used 41 vCPU-minutes."]}}